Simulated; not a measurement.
{"fragment": "HCO", "formula": "CHO", "covered_by": "(EtCp)*, 2 in the cell, or 1.3 a nm²", "abbreviations": {"EtCp": "ethylcyclopentadienyl, C7H9"}, "face": "Ru(0001)", "about": "Part of a network of reactions for the thermal atomic layer deposition of Ru on itself. The slab was cut from the crystal at rev-vdW-DF2's lattice (a = 2.711, c = 4.276 Å), and is 6.4 Å thick, with its lowest 50% of atoms held. In rev-vdW-DF2's tests of this slab with Cl, CO and an adatom, a finer k-mesh than the energies' moved an energy of adsorption by up to 0.01 eV (0.5%), a wider cell (where the site was the same) by 0.01 eV (0.6%), and more held layers by 0.07 eV (3.3%), where the percentages are of those energies' mean size.", "method": "Plane-wave PAW DFT in our DFT code. rev-vdW-DF2 made the structures and vibrations, from starts that learned potentials proposed, and r²SCAN+rVV10, optB88-vdW and RPBE are single points on those structures. optB88-vdW is close kin to rev-vdW-DF2, so their agreement shows little. RPBE has no dispersion, so it binds large fragments too weakly, to the slab and to each other. A star marks what is adsorbed. Energies are electronic, with no zero-point energy unless they say so. PET-MAD ran with D3 dispersion. The slab is Ru100, with its lowest 50 atoms held, in a cell of 1.59 nm² by 25 Å, with a dipole correction. Its k-mesh is 2×2 shifted for structures and 3×3 shifted for energies, which are extrapolated from a Gaussian smearing of 0.2 eV. Each energy had a search for lower electronic states. rev-vdW-DF2's also tested for a magnet, and the other methods have spin only where it found one. In a bond or a structure the slab's atoms are marked (s) and the layer's (l), and z is from the slab's highest atom under the layer alone. Atoms count as bonded within 1.22 times the sum of their covalent radii plus 0.1 Å, and hollows of different stacking aren't told apart. Wavenumbers are with the slab held still, so by the reduced mass the stretch of a bond to one of its atoms is too low, by up to about half where that atom is much the lighter. The layer is held still too, so the stretch of a heavy atom's bond to one of its light atoms can be several times too low. The layer's copies are spectators, and whatever the equation names is added to them. Every structure has that same count, which stay whole on the slab but are arranged anew, and its energy is taken against the layer alone, as its own search arranged it, which needn't be the lowest way. What is added can squeeze the spectators into the rest of a small cell, which can cost more than on a wide face at this coverage. Only a metal atom that is added, bare or in a complex, may bond to spectators, and not if one of its ligands is their like. Any other bond to one counts as another species, and so as another step. Whether such a layer would form, or last at a process's temperature, isn't tested here.", "the_layer_alone_in_rev-vdW-DF2": {"copies_by_their_bonds": {"C to 1 Ru (×5)": 2}}, "known_errors": ["Against 9 binding energies of H, O and small molecules on Ru, Rh and Ir, derived from measurements, the mean absolute error was 0.33 eV (29% of the mean size) in rev-vdW-DF2, 0.49 (43%) in r²SCAN+rVV10, 0.33 (29%) in optB88-vdW and 0.29 (25%) in RPBE. In rev-vdW-DF2, all of them were too strong. RPBE's error is mostly that of NH₃ and two alkanes, which it binds too weakly or not at all. In rev-vdW-DF2, 7 differences between them of over 0.2 eV (0.61 on average) were 25% off, and 100% had the right sign. So rev-vdW-DF2 missed our pass mark (0.2 eV and 25%, with differences under 50% off and 85% right in sign). Trends between faces are barely tested. No measured case had a halogen, a precursor or a large ligand, or was on Mo or a compound.", "That check is of clean faces. Among spectators only two values were checked, water's binding among O on Ru and CO's barrier to burning among O on Rh (with 0.44 of a layer, against the measured 0.5), and the mean absolute error was 0.18 eV (20% of the mean size) in rev-vdW-DF2, 0.33 (37%) in r²SCAN+rVV10, 0.18 (21%) in optB88-vdW and 0.27 (30%) in RPBE. These are too few for a pass.", "A lower arrangement may exist. A fragment that is no step's reactant has seldom had such a start.", "Of 161 random states and tops on covered faces, a search twice as long from another seed found one lower by over 0.1 eV for 29 (18%), by 1.12 eV at most, and only a higher one for 25. It found one for 1 of the 2 that had none.", "In 14 random cases with no spin in the narrower cells, VASP's r²SCAN+rVV10 gave the saddles' heights over their two ends within 0.008 eV of this program's on average (1.0% of their mean size), and 0.04 eV at worst."], "search": "The learned potential PET-MAD relaxed 73 starts, and then 48 changes to the lowest. Some were set aside, as it broke up (9 starts); it bonded to a spectator (2 starts). Another learned potential relaxed the lowest again. DFT relaxed 4 of the proposed structures.", "reaction": "CH4(g) + H2O(g) → HCO* + 2.5 H2(g)", "its_energy_eV": {"covered": {"rev-vdW-DF2": 1.05, "r²SCAN+rVV10": 1.13, "optB88-vdW": 1.0, "RPBE": 1.85, "range": "0.85 eV, 68% of their mean size (0.13 eV without RPBE)", "signs": "agree"}}, "in_rev-vdW-DF2": {"bonded": "C to 1 Ru; O to 1 Ru", "bonds_to_the_slab_Å": {"C1–Ru(s)": [1.97], "O3–Ru(s)": [2.16]}, "own_bonds_Å": {"C1–H2": 1.11, "C1–O3": 1.28}, "bader_charge_e": -0.5, "bader_charges_e": {"C1": 0.54, "H2": 0.05, "O3": -1.09}, "work_function_eV": {"the_layer_alone": 4.08, "with_it": 4.01}, "wavenumbers_cm-1": "101 214 218 355 534 746 1213 1305 2830", "to_the_nearest_spectators_Å": ["O3–H(l) 2.26", "O3–H(l) 2.64"], "structure_Å": "C1 0.00 0.00 1.81; H2 -0.32 0.52 2.74; O3 0.65 -1.09 1.99; Ru(s) -0.41 0.71 0.02; Ru(s) 0.95 -1.61 -0.08; H(l) -0.69 -2.84 2.48; H(l) 1.89 -2.97 3.37"}, "notes": ["So that value says nothing of the layer's effect, and isn't given."], "doubts": ["Some of these results are doubtful; see the notes after them."], "notes_on_the_results": {"doubts": ["In rev-vdW-DF2 2 of 4 starts of HCO* didn't stay as they were. The lowest of those became CO* + H*, 1.06 eV below the given state, which may be short-lived."]}, "run_times": ["a search for a fragment's layers with the learned potential PET-MAD (244 atoms): 4,527 s on 16 vCPUs (AMD EPYC).", "anneals by molecular dynamics, and relaxations with a learned potential, and not DFT (132 atoms): 118 s on one shared H100.", "relaxations with a learned potential, and not DFT, 2 runs (132 to 135 atoms): 2 s each on one shared H100.", "rev-vdW-DF2 relaxation of a slab in our DFT code, 8 runs (132 to 135 atoms): 571 to 1,134 s each on 16 vCPUs (AMD EPYC, Intel Xeon).", "rev-vdW-DF2 single point on a slab in our DFT code, with a search for lower electronic states, 4 runs (132 to 135 atoms): 70 to 885 s each on 16 vCPUs (AMD EPYC, Intel Xeon).", "a search for a fragment's poses with the learned potential PET-MAD (103 atoms): 257 s on 16 vCPUs (AMD EPYC).", "a search for a fragment's poses among spectators with the learned potential PET-MAD (135 atoms): 894 s on 16 vCPUs (Intel Xeon).", "r²SCAN+rVV10 single point on a slab in our DFT code, with a search for lower electronic states, 2 runs (132 to 135 atoms): 384 to 1,544 s each on 16 vCPUs (AMD EPYC, Intel Xeon).", "optB88-vdW single point on a slab in our DFT code, with a search for lower electronic states, 2 runs (132 to 135 atoms): 236 to 393 s each on 16 vCPUs (Intel Xeon).", "RPBE single point on a slab in our DFT code, with a search for lower electronic states, 2 runs (132 to 135 atoms): 95 to 130 s each on 16 vCPUs (AMD EPYC, Intel Xeon).", "rev-vdW-DF2 force constants of an adsorbate by finite differences in our DFT code (135 atoms): 615 s on 16 vCPUs (AMD EPYC)."]}